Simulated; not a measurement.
{"formula": "Tl3Pb2SbS6", "space_group": "C2/m", "property": "Bader charges", "method": {"name": "r²SCAN+rVV10, with Bader's analysis of the density", "program": "our DFT code", "known_error": "In our tests on over 100 crystals, our DFT code's and VASP's mean charges of an element differed by 0.01 e in the median, and by about 0.3 e at most, in perchlorates, where our DFT code's match a calculation with all the electrons."}, "notes": ["A Bader charge is not an oxidation state: in a salt it's usually smaller, and in an alloy it also counts how the atoms share the space.", "Our own script averages the atoms' charges, and gives any maximum of the density on a bond between two like atoms of a non-metal or metalloid to those atoms.", "The values leave out spin–orbit coupling.", "The remaining notes are on the crystal's structure and ground state.", "Without spin–orbit coupling, the gap in r²SCAN+rVV10 of a compound of Pb, Bi or Po can be far wider than the real one, as it is in PbTe and Bi₂Te₃."], "structure": {"cell": {"a": 7.259, "b": 12.113, "c": 7.503, "beta": 107.32}, "sites": [["Tl", "2a", 0, 0, 0], ["Tl", "4g", 0, 0.322, 0], ["Pb", "4h", 0, 0.1646, 0.5], ["Sb", "2d", 0, 0.5, 0.5], ["S", "4i", 0.2894, 0, 0.7289], ["S", "8j", 0.211, 0.354, 0.7026]], "relaxed_in": "r²SCAN+rVV10", "starting_structure": "a calculated one from the Alexandria database"}, "values": {"mean_charges_e": {"Tl": 0.59, "Pb": 1.05, "Sb": 1.67, "S": -0.93}, "mean_basin_volumes_Å3": {"Tl": 29.4, "Pb": 24.6, "Sb": 15.8, "S": 27.0}}, "ground_state": {"method": "r²SCAN+rVV10", "program": "our DFT code", "energy_above_hull_meV_per_atom": 32, "magnetic_order": "none"}, "run_times": {"this_property": ["Our DFT code, r²SCAN+rVV10 single point with Bader charges (12 atoms, 135 k-points): 55 s on 16 vCPUs (Intel Xeon)."]}}